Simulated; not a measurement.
{"film": "amorphous In–Ga–Sn oxide (In:Ga:Sn = 1:1:1)", "defect": "one H in an oxygen vacancy", "series": "Single H atoms in oxygen vacancies in amorphous In–Ga–Sn oxide (In:Ga:Sn = 1:1:1), from site to site", "method": "Plane-wave PAW DFT in our DFT code, at the one k-point (¼, ¼, ¼) and at the film's own fixed lattice. r²SCAN found the structures, with the middle of a smooth cutoff at 330 eV in the searches and then at 540 eV. HSE06, DD-PBE0 and HISS are single points at those structures, at 510 eV. DD-PBE0 has 1/ε∞ = 0.269 of exact exchange, by the film's calculated ε∞, and HISS is a double range-separated hybrid. An even number of electrons was relaxed without spin, and then tested for a lower magnetic state in r²SCAN, but in the hybrids only at saddles with a narrow gap. \"HSE06, relaxed\" is no single point, but has each structure converged again in HSE06. At each charge DFT relaxed starting structures about the site, and for a full shell that stayed there a learned potential proposed more. The lowest form at the site was taken, which needn't be the lowest in the cell. Where hops were searched, it then settled, step by step, into any lower minimum that it reaches with its electrons kept, either over less than 0.2 eV or, if that minimum is no hop away, by a way no higher than its lowest hop. Values are for the settled form unless they say otherwise. Only forms with the H on metal were searched, and a hydroxyl beside trapped electrons may lie lower, as one did by 1.1 eV in r²SCAN in a cell of amorphous SnO₂. Further electrons count as the defect's if a metal within 4.2 Å of the H has a good share of them, so their trap may be a new bond beside it. Some starts at −1 moved metals, an O or the H by 1 to 3 Å to make room for one, and how fast such a form arises is unknown. The learned potential followed up only the first round of those starts, and only where that gave a new or lower form. A formation energy has the Fermi level at the conduction edge, counts O from ½O₂ and H from ½H₂ at rest, and has Kumagai and Oba's correction for a charge's images. A level (q/q′) is the Fermi level at which those charges tie. Levels are counted from the same method's conduction edge in the perfect cell, with its atoms at rest, so a negative one is in the gap and a positive one in the band. That edge is at Γ, from a 2×2×2 mesh. Electrons that spread over more than a quarter of the atoms are the band's, and give no value. Atoms' shares and charges, lengths and harmonic wavenumbers are r²SCAN's. A free energy adds the ideal gas and three modes for each atom that comes or goes, and no other change in the film's vibrations or edges. To see whether the glass itself had relaxed, each full shell's form was undone, with any missing O put back in the best of up to 25 holes. A form one hop away wasn't, and may include such a gain. It's the end of one of the lowest few hops, and others may end lower. A metal counts as bonded to O and to H within 2.65 and 2.45 Å for In, 2.35 and 2.2 Å for Ga and 2.6 and 2.35 Å for Sn. A bond to O is broken or made if it passes that by 0.15 Å on both sides. Coordinates are in Å from the O, the vacant site, the H or the middle of two H.", "film's_making": "The film is modelled by 6 cubic and periodic cells of 152 atoms, with no surface and no hydrogen of their own. They're fully oxidised (In at +3, Ga at +3, Sn at +4), so no cation dopes them, and they have no carriers. A learned potential cooled each from a melt, at 30 K/ps from 1,900 to 700 K, at no pressure. Its cations began mixed at random, and cells so small can't show whether they would separate. r²SCAN relaxed the cells to zero pressure, though a cube keeps a shear stress, mostly of 1 to 2 GPa, and aged them: it put a vacancy (neutral, and +2) or a proton at each O, or a hydride beside each metal atom, relaxed, undid that and relaxed again, and kept forms that were over 0.04 eV lower with no O–O or metal–metal bond. A wider search can still find lower ones. A sputtered or ALD film isn't made so, and its structure may differ.", "known_errors": "A random sample of defects was repeated, across some tens of amorphous oxides of In or Sn with various other cations. At the same structures, 34 r²SCAN levels differed in VASP by 0.03 eV, and 70 formation energies by 0.05 (root mean squares; 2 and 4% of the gap). From each method's conduction edge, 136 levels lay on average 0.53 eV higher in r²SCAN than in the RPA with G₀W₀'s edge, and 0.38 higher in HSE06 (20 and 14% of G₀W₀'s gap). DD-PBE0's and HISS's differed from the RPA's by 2 and 4% of it (root mean squares), though their gaps are 19 and 23% wider. None of those was a one-electron level, or that of a hydroxyl's own search. The following tests are of the same methods in amorphous In–Ga–Zn oxides, and not in this film. At 34 sites r²SCAN's search was repeated with twice the effort and another seed. Of their 60 forms, 49 kept their energy within 0.05 eV. Seven came out lower, by up to 0.4 eV (about 30% of r²SCAN's gap), and four higher, by up to 0.75. Forms in five compositions were relaxed again in cells eight times as large, in r²SCAN at the lower cutoff and with no new search. Some bare vacancies then gave their electrons to the band, and fell by 0.4 to 1.5 eV (30% of r²SCAN's gap or more), so the small cell can hold forms that a film wouldn't. They were all three neutral ones whose filled level lay within 0.3 eV of the conduction edge, three of 13 from there to 0.7, and seven of nine at +1 within 0.6, but none of 13 deeper forms. With electrons kept at the defect, 39 levels moved by 0.05 eV (root mean square; 4% of that gap), and 81 formation energies by 0.06, but 20 others, in which more than five atoms move over 0.5 Å, by 0.18 (15%). Those tests were made before starts that rearrange the film were added at −1. With about twice the starts, that form's energy then stayed within 0.05 eV at 11 of 16 sites, fell at two, by up to 0.7 eV (about half of r²SCAN's gap), and rose at three, by up to 0.5. In cells eight times as large, 20 forms with two electrons trapped beside one H were relaxed again too. Five of the nine whose filled level lay over r²SCAN's conduction edge or within 0.3 eV of it gave them to the band, but none of 11 deeper ones. With their electrons kept, their levels moved by 0.05 eV (root mean square; 3% of r²SCAN's gap).", "lab_check": "Nothing that this method gives for defects in this film has been checked against measurements. Against six measured amorphous oxides with Sn or Mg, HSE06's gaps were on average 31% too narrow, and HISS's and DD-PBE0's 12 and 15% off (root mean squares). What follows is of the same method in oxides of In, Ga and Zn alone. We found no measured thermodynamic level or formation energy of this defect in an amorphous film, so those and their trends with composition are unchecked. In crystalline ZnO, r²SCAN makes H on an O site a shallow donor, as is observed. Five of hydrogen's harmonic wavenumbers in crystalline ZnO and In₂O₃ were 5.3% from measured ones in r²SCAN (root mean square, with the stretches' anharmonicity taken out), which just misses our bar of 5%. This defect's two were 8% low and 5% high. HSE06's gap of amorphous InGaZnO₄ is 21% under measured ones, and DD-PBE0's and HISS's are 8 to 9% over.", "cell": {"atoms": "In19 Ga19 Sn19 O95", "side_Å": 12.5, "film's_density_g/cm³": 6.24}, "site": "cell 6, site 113 (Ga2Sn), an O that was chosen at random, apart from its cell's others", "that_O_in_the_perfect_film": {"its_metals_(and_how_many_O_each_has)": "Ga at 1.85 Å (4 O), Ga at 1.85 Å (4 O), Sn at 2.18 Å (5 O)", "Bader_charge_e": -1.31, "electron's_potential_energy_over_the_mean_at_O_eV": -0.56, "atoms_within_3.5_Å_xyz": "O 0.00 0.00 0.00; Ga 1.17 1.22 0.76; Ga -0.93 -0.96 1.29; Sn -1.03 0.69 -1.79; O -0.91 -1.27 -2.16; O -1.57 2.16 -0.67; O 2.82 0.79 0.16; O -2.16 0.16 2.00; O -1.63 -2.43 0.49; O 0.20 2.66 1.40; O 0.38 -1.75 2.42; O 1.39 0.82 2.64; O 2.14 -0.50 -2.49; Sn -0.76 -3.05 -1.25; O 0.28 1.59 -2.99"}, "cell's_gap_eV": {"r²SCAN": 1.44, "HSE06": 2.46, "DD-PBE0": 3.33, "HISS": 3.42, "HSE06, relaxed": 2.52}, "calculated_static_permittivity_in_the_correction": 13.7, "charges": [{"charge": "+1", "starting_structures": "28", "hydrogen_is": "H on metal", "hydrogen": [{"nearest_O_Å": 2.69, "its_metals": "Ga at 1.62 Å (3 O), Ga at 1.90 Å (4 O)", "Bader_charge_e": -0.45}], "from_the_chosen_site_Å": 0.49, "film's_change": {"furthest_move": "O by 0.49 Å", "bonds_made": "1 In–O and 1 Ga–O"}, "atoms_within_3.5_Å_xyz": "H 0.00 0.00 0.00; Ga -1.01 -0.91 0.87; Ga 1.22 1.39 0.47; O 0.23 -1.76 2.02; O 2.57 0.70 -0.48; O -0.84 -1.07 -2.37; O -0.08 2.62 0.88; O -2.31 0.17 1.52; O 1.32 0.86 2.29; O -1.83 1.94 -1.06; O -1.73 -2.38 0.07; Sn -1.34 0.81 -2.53; In -1.14 1.81 2.43", "H's_wavenumbers_cm⁻¹": [1696, 890, 699], "formation_energy_eV": {"r²SCAN": 3.47, "HSE06": 3.44, "DD-PBE0": 3.84, "HISS": 4.07, "HSE06, relaxed": 3.48}, "of_which_the_images'_correction_in_r²SCAN_eV": 0.08, "a_lower_form_one_hop_away": {"hop": "from H on metal to a hydroxyl", "barrier_in_r²SCAN_eV": 1.13, "formation_energy_eV": {"r²SCAN": 3.21, "HSE06": 3.2, "DD-PBE0": 3.63, "HISS": 4.1, "HSE06, relaxed": 3.25}}, "to_add_for_a_free_energy_eV": {"note": "Those two gases can't be in equilibrium together. In H₂, water sets a far lower potential for O, which wasn't calculated."}}, {"charge": "0", "starting_structures": "10, of which 5 gave electrons to the conduction band", "hydrogen_is": "H on metal", "hydrogen": [{"nearest_O_Å": 2.471, "its_metals": "Ga at 1.58 Å (3 O)", "Bader_charge_e": -0.41}], "trapped_electrons": {"of_the_highest_filled_level": "Sn with 3 O has 31% (and gains 0.60 e)"}, "from_the_chosen_site_Å": 0.96, "film's_change": {"furthest_move": "O by 1.76 Å", "move_over_0.5_Å": "12 O, 3 Ga, 1 Sn and 1 In", "bonds_broken": "2 In–O, 2 Ga–O and 3 Sn–O", "bonds_made": "1 In–O, 3 Ga–O and 2 Sn–O"}, "trapped_electrons'_Kohn–Sham_level_eV": {"r²SCAN": -0.48, "HSE06": -1.1, "DD-PBE0": -1.93, "HISS": -1.8, "HSE06, relaxed": -1.08}, "formation_energy_eV": {"r²SCAN": 4.7, "HSE06": 4.55, "DD-PBE0": 4.56, "HISS": 4.75, "HSE06, relaxed": 4.54}}, {"charge": "−1", "starting_structures": "74, of which 31 gave electrons to the conduction band, 3 trapped their charge elsewhere in the film and 4 went to another place or bonding", "hydrogen_is": "H on metal", "hydrogen": [{"nearest_O_Å": 2.296, "its_metals": "Ga at 1.67 Å (3 O), Ga at 1.76 Å (4 O)", "Bader_charge_e": -0.49}], "trapped_electrons": {"of_the_highest_filled_level": "Sn with 3 O has 24% (and gains 0.89 e), Ga with 3 O has 9% (and gains 0.36 e)", "closest_of_those_metals": "Sn–Ga at 2.61 Å, against 3.40 in the perfect film"}, "from_the_chosen_site_Å": 1.23, "film's_change": {"furthest_move": "O by 1.67 Å", "move_over_0.5_Å": "11 O, 1 Sn, 3 Ga and 2 In", "bonds_broken": "2 In–O, 2 Ga–O and 3 Sn–O", "bonds_made": "1 In–O, 3 Ga–O and 2 Sn–O"}, "atoms_within_3.5_Å_xyz": "H 0.00 0.00 0.00; Ga 1.14 1.18 -0.28; Ga -1.20 -0.89 0.93; O 0.40 -1.61 1.59; O 1.61 1.07 1.62; O -2.35 0.54 0.83; O -1.58 -2.09 -0.43; O 0.21 2.80 0.20; In -0.98 2.09 1.70; Sn -0.11 1.30 -2.58; O 2.91 0.97 -0.88; O -0.97 -0.59 -3.04; Sn 2.04 -0.68 2.44; Sn -0.79 -2.43 -2.26", "H's_wavenumbers_cm⁻¹": [1759, 899, 627], "trapped_electrons'_Kohn–Sham_level_eV": {"r²SCAN": -0.39, "HSE06": -1.03, "DD-PBE0": -1.85, "HISS": -1.66, "HSE06, relaxed": -1.1}, "formation_energy_eV": {"r²SCAN": 4.68, "HSE06": 4.25, "DD-PBE0": 3.87, "HISS": 4.02, "HSE06, relaxed": 4.19}, "of_which_the_images'_correction_in_r²SCAN_eV": 0.07, "to_add_for_a_free_energy_eV": {"note": "Those two gases can't be in equilibrium together. In H₂, water sets a far lower potential for O, which wasn't calculated."}}], "level_(+1/−1)_from_the_conduction_edge_eV": {"r²SCAN": 0.61, "HSE06": 0.4, "DD-PBE0": 0.02, "HISS": -0.03, "HSE06, relaxed": 0.36}, "that_level_with_the_lower_forms_one_hop_away_eV": {"r²SCAN": 0.74, "HSE06": 0.52, "DD-PBE0": 0.12, "HISS": -0.04, "HSE06, relaxed": 0.47}, "stable_charge_at_the_conduction_edge,_before_any_hop": {"r²SCAN": "+1", "HSE06": "+1", "DD-PBE0": "+1", "HISS": "−1", "HSE06, relaxed": "+1"}, "those_methods_agree_on_it": false, "repeats": [{"method": "Exact exchange with RPA correlation in our DFT code, on r²SCAN's orbitals, with a screening cutoff of 200 eV and at the same k-point and structures. The program warns of so coarse a mesh, but in one InGaZnO₄ cell a 2×2×2 one moved a level and two barriers by under 0.01 eV (about 1% of a barrier). The gap and the edge are G₀W₀'s, on r²SCAN, with a 2×2×2 mesh and a screening cutoff of 100 eV, and the images' correction is r²SCAN's.", "cell's_gap_eV": 2.79, "level_(+1/−1)_from_the_conduction_edge_eV": 0.01}], "notes": ["At charge 0, in r²SCAN, the highest filled level lies over the conduction edge or within 0.6 eV of it, so in a larger cell the band may take its electrons.", "At charge 0, the program warns of unconfirmed_state in r²SCAN.", "At charge −1, the film doesn't go back once the defect is undone, but in r²SCAN stays 0.25 eV over where it began."], "note_on_the_runs": "A run of rough relaxations has up to four, with the time of all and the steps of the longest.", "run_times": ["rough r²SCAN relaxations of a search, in our DFT code, 47 runs (152 atoms): 109 to 1,449 s each on 4 vCPUs (AMD EPYC, AMD EPYC 9755, Intel Xeon).", "relaxations with a learned potential, and not DFT, 2 runs (152 atoms): 8 to 18 s each on one shared H100.", "r²SCAN relaxation and single point, in our DFT code, 5 runs (152 atoms): 137 to 482 s each on 8 vCPUs (AMD EPYC, Intel Xeon).", "single points in HSE06, DD-PBE0, HISS, with the search for lower states, in our DFT code, 4 runs (152 atoms): 35 to 127 s each on one H100.", "HSE06 relaxation and single point, in our DFT code, 4 runs (152 atoms): 21 to 50 s each on one H100.", "r²SCAN force constants by finite differences, in our DFT code, 3 runs (152 atoms): 180 to 447 s each on 8 vCPUs (AMD EPYC, Intel Xeon).", "the molecule O₂ in each method, in our DFT code (2 atoms): 188 s on 8 vCPUs (Intel Xeon).", "the molecule H₂ in each method, in our DFT code (2 atoms): 237 s on 8 vCPUs (Intel Xeon).", "single point with r²SCAN, then GW, in our DFT code (152 atoms): 38 s on one H100.", "single point with r²SCAN, then the RPA, in our DFT code, 2 runs (152 atoms): 77 to 80 s each on one H100.", "single points in r²SCAN, HSE06, DD-PBE0, HISS, with the search for lower states, in our DFT code (152 atoms): 102 s on one H100.", "single points in HSE06, with the search for lower states, in our DFT code (152 atoms): 36 s on one H100."]}